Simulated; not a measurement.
{"formula": "Na2AcTcN4", "space_group": "Pmn2_1", "property": "spin–orbit splittings at the band edges", "method": {"name": "r²SCAN with spin–orbit coupling", "program": "dft", "known_error": "In our tests on 11 semiconductors with no atom heavier than tellurium, r²SCAN's split-off energies were typically 5% under the measured ones (in Carrier and Wei, arXiv:cond-mat/0403409), while its gaps are usually too narrow, and its spin splittings have had only one test against measurement (Sakano et al., arXiv:1205.3005)."}, "notes": ["The bands, and so the gap, were made self-consistent with spin–orbit coupling, with no atom moved.", "Coordinates of k are in the reciprocal axes of the conventional cell.", "The remaining notes are on the crystal's structure and ground state.", "The gap in r²SCAN is typically 20 to 30% too narrow, by our tests."], "structure": {"cell": {"a": 7.191, "b": 6.756, "c": 5.727}, "sites": [["Na", "4b", 0.2392, 0.1395, 0], ["Ac", "2a", 0, 0.3901, 0.4909], ["Tc", "2a", 0, 0.6894, 0.0172], ["N", "2a", 0, 0.4217, 0.9733], ["N", "2a", 0, 0.7189, 0.3275], ["N", "4b", 0.2093, 0.7986, 0.9005]], "relaxed_in": "r²SCAN", "starting_structure": "a calculated one from the Alexandria database"}, "values": {"r²SCAN_gap_without_the_coupling_eV": 2.34, "r²SCAN_gap_with_the_coupling_eV": 2.3, "valence_top_at": "near k = (0.5, 0.5, 0.48)", "conduction_bottom_at": "near k = (0.5, 0.29, 0.39)", "valence_spin_splitting_meV": 4, "valence_spin_splitting_coefficient_α_eV_Å": 0.09, "conduction_spin_splitting_meV": 37}, "ground_state": {"method": "r²SCAN", "program": "dft", "energy_above_hull_meV_per_atom": 5, "magnetic_order": "none"}, "notes_on_the_results": {"notes": ["Without the coupling, neither edge is a threefold level that lies clear of the other bands, so no split-off energy is given.", "Spins at the valence edge: the band's two branches lie 4.0 meV apart. The edge lies 0.023 Å⁻¹ from the zone-boundary point k = (0.5, 0.5, 0.5), where time reversal makes them meet, and under 1 meV higher than the band there. Near that point they part by 2αk, with a linear coefficient α of 0.09 eV Å along [0 0 1] and next to nothing across it. The two branches carry next to no spin.", "Spins at the conduction edge: the band's two branches lie 37 meV apart, with their spins along [1 0 0]. The edge is a valley away from the k-points at which time reversal makes them meet, so it has no linear coefficient. Of such points the band comes nearest to the edge at the zone-boundary point k = (0.5, 0.5, 0.5), 42 meV higher, near which its branches part by 2αk, with α of 0.20 eV Å along [0 0 1] and next to nothing across it."]}, "run_times": {"this_property": ["r²SCAN+SOC single point with band energies (16 atoms, 36 k-points, with a search for the band edges over many further k-points): 10 min on 16 vCPUs (Intel Xeon)."]}}